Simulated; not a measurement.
{"formula": "ScPSe3S", "space_group": "P-1", "property": "point defect", "of": {"defect": "Br on Se's site", "site": ["Se", "2i", 0.4127, 0.2636, 0.374]}, "method": {"name": "HSE06 supercell at one k-point, with the atoms held where r²SCAN+rVV10 left them after a search in PBEsol, and corrected for its size", "program": "VASP 6.6.1, with our DFT code for the band gap and the permittivities, and pydefect 0.10.1 for the correction"}, "notes": ["Charges from +1 to −1 were calculated, in a supercell of 48 atoms whose images lie 10.5 Å apart. There, at one mean-value k-point, away from Γ, VASP relaxed 13 defect structures with PBEsol, and then, with r²SCAN+rVV10, the best at each charge that the defect held. A relaxation stops, often at its first step in the second functional, once it is predicted to gain under 4 meV more in the first or 8 meV in the second, and that gain is counted. One that runs out of steps may have up to 50 meV left. The size correction (after Kumagai and Oba) uses a static permittivity of 5.7 to 13.4 by axis. Of three sites it is on the one that is lowest at a charge of +1, by 0.11 and 0.12 eV in PBEsol. Its other charges were started only there, and on another site its levels may differ.", "Only the nearest neighbours are listed, so longer bonds may be left out.", "The remaining notes are on the crystal's structure and ground state.", "The gap in r²SCAN+rVV10 is typically 20 to 30% too narrow, by our tests."], "caution": "Some of these results are doubtful; see the notes after them.", "values": {"host_band_gap_eV": 2.0, "stable_charges": [1, 0, -1], "transition_levels": [{"charges": "+1/0", "above_valence_band_eV": 1.35, "below_conduction_band_eV": 0.66}, {"charges": "0/-1", "above_valence_band_eV": 1.41, "below_conduction_band_eV": 0.59}]}, "structure": {"cell": {"a": 6.499, "b": 6.728, "c": 6.955, "alpha": 84.63, "beta": 89.45, "gamma": 78.54}, "sites": [["Sc", "2i", 0.2114, 0.1869, 0.0653], ["P", "2i", 0.3133, 0.7764, 0.8094], ["Se", "2i", 0.0642, 0.0531, 0.7401], ["Se", "2i", 0.119, 0.5439, 0.787], ["Se", "2i", 0.4127, 0.2636, 0.374], ["S", "2i", 0.4138, 0.7886, 0.0874]], "relaxed_in": "r²SCAN+rVV10", "starting_structure": "a calculated one from the Open Quantum Materials Database"}, "ground_state": {"method": "r²SCAN+rVV10", "program": "our DFT code", "energy_above_hull_meV_per_atom": 5, "magnetic_order": "none"}, "notes_on_the_results": {"notes": ["VASP then ran HSE06 on three of the defect's structures and on the perfect cell, with the atoms held. Those are the states that were stable in r²SCAN or might become so, and the hybrid hasn't tested any other charge. The valence-band top is the perfect cell's highest level, moved by r²SCAN's step from its k-point to the true top, and the gap of 2.0 eV is HSE06's by our DFT code.", "As the Fermi level rises through the gap, the defect's charge goes from +1 to 0, then −1. (+1/0) lies 1.35 eV above the valence-band top and 0.66 eV below the conduction-band bottom. (0/−1) lies 1.41 eV above the valence-band top and 0.59 eV below the conduction-band bottom.", "Counting from the valence-band top, the study from r²SCAN+rVV10's energies, in the same gap, has (+1/0) at 1.21 eV; (0/−1) at 1.38 eV.", "At a charge of +1, it has 1 P at 2.33 Å and 1 Sc at 2.81 Å, where Se had 1 P at 2.17 Å and 1 Sc at 2.67 Å. At a charge of 0, with one unpaired electron and 79% of the atoms' spin on one P, one Br and two Se, it has 1 Sc at 2.62 Å and 1 P at 2.67 Å, where Se had 1 P at 2.17 Å and 1 Sc at 2.67 Å, and lies 0.4 Å off the site. At a charge of −1, it has 1 Sc at 2.53 Å and 1 P at 2.87 Å, where Se had 1 P at 2.17 Å and 1 Sc at 2.67 Å, and lies 0.6 Å off the site.", "The charge 0 is stable by only 0.03 eV, which is within this method's error, so it may not be stable at all."], "on_the_method": {"known_error": "Twenty donors' levels were 0.13 eV from measured ones on average, but the eight deeper than 0.1 eV were 0.3 off and the worst 1.2."}}, "run_times": {"this_property": ["Our DFT code, r²SCAN single point (12 atoms, 36 k-points): 13 s on 4 vCPUs (AMD EPYC).", "Our DFT code, r²SCAN single point (12 atoms, 144 k-points): 13 s on 16 vCPUs (AMD EPYC).", "Our DFT code, r²SCAN single point with band energies (12 atoms, 36 k-points, bands at 101 k-points): 11 s on 16 vCPUs (AMD EPYC).", "Our DFT code, r²SCAN single point with band energies (12 atoms, 36 k-points, bands at 22 k-points): 18 s on 4 vCPUs (AMD EPYC).", "Our DFT code, HSE06 single point with band energies (12 atoms, 60 k-points, bands at 2 k-points): 2.8 min on 32 vCPUs (Intel Xeon).", "Our DFT code, r²SCAN single point with band energies (12 atoms, 72 k-points, bands at 4 k-points): 15 s on 4 vCPUs (AMD EPYC).", "Our DFT code, r²SCAN DFPT Γ-point phonons, permittivity and Born charges with their ground state (12 atoms, 60 k-points, further k-points of its own for the field's response): 69 s on 16 vCPUs (AMD EPYC).", "pydefect, finite-size charge corrections, 21 runs: 2 to 3 s each on 4 vCPUs (AMD EPYC), summing to 45 s.", "Its runs, timed or not, include those on the perfect crystal, and the semilocal search for the defect's structures."]}}